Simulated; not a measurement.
{"formula": "BaCa2Y6O12", "space_group": "P-6", "property": "orbital make-up of the electronic states", "method": {"name": "r²SCAN, with Löwdin's projections of the states", "program": "our DFT code", "known_error": "In our tests on 61 crystals, our DFT code and VASP agreed within 0.05 eV on a centre and 1 point on a share nine times in ten, but another choice of orbitals often changes a share by 10 to 60% of itself, and typically moves a centre by 0.1 eV, or by 0.3 for an early metal's d and 0.7 for a metal's p."}, "notes": ["Our DFT code projects the states on free atoms' orbitals, made orthogonal by Löwdin's method, and our own script averages over energy, so counts and shares are approximate.", "A shell's centre is the mean energy of the middle 80% of its filled states, over all its element's atoms, and its marks are the means around their 10% and 90% points. Its count includes its share of the bonds, so a formally empty shell has one too.", "What a shell has below the lowest energy that is counted, as in the 2s bands of N, O and F, is left out, so its count can be short.", "Energies are from the valence-band top, and states are counted down to −12 eV, or −17 for Ba 5p. A shell may have gaps between its marks, so its centre is a mean and needn't be a level. Weight in a distant band can pull a mark far out, and the centre too.", "The shares of the highest filled and the lowest empty state are means over any states that are degenerate with them. Those within 0.3 eV can differ, since a flatter band nearby can outweigh that state.", "The rest of the states lies in shells that aren't named, such as most elements' outer s, or in no orbital, as between the atoms. Most metals' empty p shells aren't projected on, so their neighbours' counts and shares take in part of that weight.", "The empty d shells of Ba and Ca are projected on for the shares, and not for the counts.", "The d shells of Ba, Ca and Y are wide enough to take in part of the neighbours' states, so their weight in the filled states can be too high.", "These states are calculated without spin–orbit coupling, which would split Ba 5p.", "The remaining notes are on the crystal's structure and ground state.", "The gap in r²SCAN is typically 20 to 30% too narrow, by our tests."], "values": {"filled_shells": {"Ba 5p": {"electrons_per_atom": 5.9, "centre_eV": -11.12, "lower_mark_eV": -12.2, "upper_mark_eV": -10.4}, "Y 4d": {"electrons_per_atom": 1.2, "centre_eV": -1.9, "lower_mark_eV": -2.7, "upper_mark_eV": -0.9}, "O 2p": {"electrons_per_atom": 5.1, "centre_eV": -1.29, "lower_mark_eV": -2.4, "upper_mark_eV": -0.3}}, "shares_within_0.3_eV_of_the_valence_band_top_percent": {"O 2p": 94, "Y 4d": 2, "Ca 3d": 1, "the rest": 3}, "shares_within_0.3_eV_of_the_conduction_band_bottom_percent": {"Ba 5d": 70, "Y 4d": 12, "O 2p": 4, "Ca 3d": 3, "the rest": 11}, "shares_of_the_highest_filled_state_percent": {"O 2p": 96, "Ca 3d": 2, "the rest": 2}, "shares_of_the_lowest_empty_state_percent": {"Ba 5d": 65, "Y 4d": 14, "Ca 3d": 5, "O 2p": 4, "the rest": 12}}, "structure": {"cell": {"a": 10.207, "c": 3.379}, "sites": [["Ba", "1a", 0, 0, 0], ["Ca", "1c", "1/3", "2/3", 0], ["Ca", "1f", "2/3", "1/3", 0.5], ["Y", "3j", 0.0008, 0.3481, 0], ["Y", "3k", 0.3471, 0.3467, 0.5], ["O", "3j", 0.1125, 0.8051, 0], ["O", "3j", 0.5288, 0.3922, 0], ["O", "3k", 0.1315, 0.5261, 0.5], ["O", "3k", 0.2777, 0.0985, 0.5]], "relaxed_in": "r²SCAN", "starting_structure": "a calculated one from the Materials Project"}, "ground_state": {"method": "r²SCAN", "program": "our DFT code", "energy_above_hull_meV_per_atom": 39, "magnetic_order": "none"}, "notes_on_the_results": {"notes": ["The highest energy at which Ba 5p holds most of the states is −10.42 eV, and the next band begins 7.40 eV above that."]}, "run_times": {"this_property": ["Our DFT code, r²SCAN single point with density of states, 2 runs (21 atoms, 72 k-points, 784-point k-mesh for the density of states): 34 to 38 s each on 16 vCPUs (AMD EPYC).", "Of these, the runs added for the analysis of the shells (methods run: r²SCAN) used 10 vCPU-minutes.", "Of these, the runs added for the analysis of the band edges (methods run: r²SCAN) used 9.1 vCPU-minutes.", "A calculation may also rest on runs that weren't added for it."]}}